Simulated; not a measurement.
{"formula": "Mg4ZnO5", "space_group": "C2/m", "property": "point defect", "of": {"defect": "Li on Zn's site"}, "method": {"name": "DD-RSH-CAM supercell at one k-point, with the atoms held where r²SCAN left them after a search in PBEsol, and corrected for its size", "program": "VASP 6.6.1, with our DFT code for the band gap and the permittivities, and pydefect 0.10.1 for the correction", "known_error": "Four deep acceptors' levels were 0.4 to 1.2 eV deeper than measured."}, "notes": ["Charges from +1 to −1 were calculated, in a supercell of 100 atoms whose images lie 9.9 Å apart. There, at one mean-value k-point, away from Γ, VASP relaxed nine defect structures with PBEsol, and then, with r²SCAN, the best at each charge that the defect held. A relaxation stops, often at its first step in the second functional, once it is predicted to gain under 4 meV more in the first or 8 meV in the second, and that gain is counted. One that runs out of steps may have up to 50 meV left. The size correction (after Kumagai and Oba) uses a static permittivity of 11.5 to 12.3 by axis.", "This Li has no valence electron left to give once the defect's charge is −1, so at +1 the further holes are on the host's atoms. Only the nearest neighbours are listed, so longer bonds may be left out.", "The remaining notes are on the crystal's structure and ground state.", "The gap in r²SCAN is typically 20 to 30% too narrow, by our tests."], "caution": "Some of these results are doubtful; see the notes after them.", "values": {"host_band_gap_eV": 7.3, "stable_charges": [1, 0, -1], "further_charges_may_be_stable": true, "transition_levels": [{"charges": "+1/0", "above_valence_band_eV": 0.81, "below_conduction_band_eV": 6.49}, {"charges": "0/-1", "above_valence_band_eV": 1.51, "below_conduction_band_eV": 5.79}]}, "structure": {"cell": {"a": 9.89, "b": 2.984, "c": 7.304, "beta": 119.53}, "sites": [["Mg", "4i", 0.2017, 0, 0.7996], ["Mg", "4i", 0.4016, 0, 0.602], ["Zn", "2a", 0, 0, 0], ["O", "2c", 0, 0, 0.5], ["O", "4i", 0.2013, 0, 0.303], ["O", "4i", 0.3974, 0, 0.1022]], "relaxed_in": "r²SCAN", "starting_structure": "a calculated one from the Alexandria database"}, "ground_state": {"method": "r²SCAN", "program": "our DFT code", "energy_above_hull_meV_per_atom": 18, "magnetic_order": "none"}, "notes_on_the_results": {"notes": ["VASP then ran DD-RSH-CAM on three of the defect's structures and on the perfect cell, with the atoms held. Those are the states that were stable in r²SCAN or might become so, and the hybrid hasn't tested any other charge. The valence-band top is the perfect cell's highest level, moved by r²SCAN's step from its k-point to the true top, and the gap of 7.3 eV is DD-RSH-CAM's by our DFT code. DD-RSH-CAM's share of exact exchange falls from 100% at short range to 30% at long range, which is the inverse of the crystal's electronic permittivity, and is half way between at 0.3 Å.", "As the Fermi level rises through the gap, the defect's charge goes from +1 to 0, then −1. (+1/0) lies 0.81 eV above the valence-band top and 6.49 eV below the conduction-band bottom. (0/−1) lies 1.51 eV above the valence-band top and 5.79 eV below the conduction-band bottom.", "Counting from the valence-band top, the study from r²SCAN's energies, in HSE06's gap of 5.4 eV, has (0/−1) at 0.78 eV. That puts (0/−1) 4.62 eV below HSE06's conduction-band bottom. That study's energy at a charge of 0 isn't plain r²SCAN's, whose self-interaction tends to spread a carrier. The trapped hole's energy is taken from its orbital, as calculated in the same structure without that carrier.", "At a charge of −1, it has 6 O at 2.13 to 2.21 Å, where Zn had 6 O at 2.13 Å. At a charge of 0, with one unpaired electron and 79% of the atoms' spin on one O, it has 6 O at 1.98 to 2.30 Å, where Zn had 6 O at 2.13 Å. At a charge of +1, it has 6 O at 1.91 to 2.29 Å, where Zn had 6 O at 2.13 Å, and lies 0.3 Å off the site, and 2 O atoms have moved 0.7 to 0.8 Å towards the defect's site.", "At a charge of +1, DD-RSH-CAM leaves a force of 1.4 eV/Å, net of any in the perfect cell, on an atom, so that state might gain up to some tenths of an eV by relaxing. With self-interaction taken out, the study in r²SCAN traps a hole 0.78 eV from the valence-band top, at a charge of 0. Methods can differ by half an eV or more on such a carrier, even on one structure.", "No starting structure put a second hole into the first one's distortion, so a state with two may lie lower than any here, which would deepen its level or add one.", "In the study in r²SCAN, the last hole at a charge of +1 is bound hardly more deeply, if at all, than one that traps itself in the perfect crystal, which gains 0.56 eV with its self-interaction avoided. So it may belong or pass to the host, and that charge may not be stable. In our tests on nine oxides of Zn, Cd or main-group metals, DD-RSH-CAM's gap was always wider than the measured one, by 0.7 eV on average. So this gap may be too wide, and levels may lie nearer one edge or both than is given."]}, "run_times": {"this_property": ["Our DFT code, r²SCAN DFPT permittivity and Born charges with their ground state (10 atoms, 108 k-points, further k-points of its own for the field's response): 9 s on 16 vCPUs (AMD EPYC).", "Our DFT code, RPA@r²SCAN dielectric matrix at one q-point with its ground state (10 atoms, 9 k-points, 842 empty bands, 150 eV screening cutoff): 15 s on 4 vCPUs (AMD EPYC).", "Our DFT code, DD-RSH-CAM single point (10 atoms, 81 k-points): 24 s on 16 vCPUs (AMD EPYC).", "Our DFT code, DD-RSH-CAM's screened stand-in single point with band energies (10 atoms, 81 k-points, bands at 4 k-points): 40 s on 16 vCPUs (AMD EPYC).", "Our DFT code, r²SCAN single point (10 atoms, 108 k-points): 5 s on 4 vCPUs (Intel Xeon 6975P-C).", "Our DFT code, HSE06 single point with band energies (10 atoms, 81 k-points, bands at 4 k-points): 25 s on 16 vCPUs (AMD EPYC).", "Our DFT code, r²SCAN single point with band energies (10 atoms, 225 k-points, bands at 4 k-points): 6 s on 4 vCPUs (AMD EPYC 9R45).", "Our DFT code, r²SCAN DFPT Γ-point phonons, permittivity and Born charges with their ground state (10 atoms, 108 k-points, further k-points of its own for the field's response): 68 s on 4 vCPUs (Intel Xeon Platinum 8488C).", "pydefect, finite-size charge corrections, 14 runs: 2 to 4 s each on 4 vCPUs (AMD EPYC), summing to 38 s.", "Its runs, timed or not, include those on the perfect crystal, and the semilocal search for the defect's structures."]}}